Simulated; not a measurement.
{"formula": "AgCu4(AsO4)3", "space_group": "C2/c", "property": "magnetic ground state among collinear orders", "method": {"name": "r²SCAN+U (U = 3 eV on Cu)", "program": "dft", "known_error": "It can choose the wrong order, or give one to a crystal that really has none, and on three antiferromagnets of divalent Cu in our tests, r²SCAN with a U made the strongest coupling 1.3 to 1.9 times the measured one. Its competing phases and elements may have used one too. Put on one zero, their energies agreed within 0.13 meV per atom in nine of ten, but about one magnetic run in fifty ended in another state."}, "notes": ["The moments are spins alone, and a site's is that within a sphere whose radius is about 0.4 of its atom's shortest bond.", "A label such as Cu1 counts that element's sites, in the structure's order.", "In our tests on ten oxides and oxychlorides of divalent Cu, the gap in r²SCAN with a U missed measured ones by 0.4 eV on average, and was from 1.0 too narrow to 0.4 too wide.", "Where Cu is beyond divalent, the gap and the moments can be false: r²SCAN with a U gave both to LaCuO₃, whose films are paramagnetic metals (Wang et al., arXiv:2504.07369, 2025)."], "caution": "Some of these results are doubtful; see the notes after them.", "structure": {"cell": {"a": 12.079, "b": 12.448, "c": 7.308, "beta": 118.09}, "sites": [["Ag", "4e", 0, 0.0113, 0.25], ["Cu", "4e", 0, 0.4955, 0.25], ["Cu", "4e", 0, 0.7351, 0.25], ["Cu", "8f", 0.2203, 0.1571, 0.6384], ["As", "4e", 0, 0.2767, 0.25], ["As", "8f", 0.2276, 0.1185, 0.1202], ["O", "8f", 0.044, 0.2033, 0.4657], ["O", "8f", 0.1033, 0.3768, 0.2582], ["O", "8f", 0.1175, 0.3887, 0.8251], ["O", "8f", 0.1459, 0.1684, 0.8774], ["O", "8f", 0.1686, 0.0048, 0.6175], ["O", "8f", 0.2215, 0.1929, 0.3074]], "relaxed_in": "r²SCAN+U (U = 3 eV on Cu)", "starting_structure": "a measured one from the Crystallography Open Database"}, "values": {"magnetic_order": "antiferromagnetic", "kind_of_order_is_decided_in_this_method": true, "net_moment_μB_per_formula_unit": 0.0, "site_moments_μB": {"Cu1": [0.68, -0.68], "Cu2": [0.75, -0.75], "Cu3": [0.74, -0.74], "O1": [0.04, -0.04], "O4": [0.04, -0.04], "O5": [0.04, -0.04], "O6": [0.05, -0.05]}, "list_of_orders": [{"order": "the ground state's order (spins opposed in all of the Cu1–Cu2 pairs at 2.97 Å, none of the Cu3–Cu3 pairs at 3.37 Å, all of the Cu2–Cu3 pairs at 3.41 Å and all of the Cu1–Cu3 pairs at 3.62 Å)", "energy_meV_per_magnetic_atom": -25}, {"order": "spins opposed in all of the Cu1–Cu2 pairs at 2.97 Å, half of the Cu3–Cu3 pairs at 3.37 Å, all of the Cu2–Cu3 pairs at 3.41 Å and all of the Cu1–Cu3 pairs at 3.62 Å", "energy_meV_per_magnetic_atom": -23}, {"order": "spins opposed in all of the Cu1–Cu2 pairs at 2.97 Å, none of the Cu3–Cu3 pairs at 3.37 Å, none of the Cu2–Cu3 pairs at 3.41 Å and all of the Cu1–Cu3 pairs at 3.62 Å", "energy_meV_per_magnetic_atom": -22}, {"order": "parallel spins", "energy_meV_per_magnetic_atom": 0}]}, "ground_state": {"method": "r²SCAN+U", "program": "dft", "energy_above_hull_meV_per_atom": 0}, "notes_on_the_results": {"notes": ["By their coarse meshes of k-points, the list's energies can be several meV off.", "Spins are opposed in all of the Cu1–Cu2 pairs at 2.98 Å and in none of the Cu3–Cu3 pairs at 3.37 Å.", "This is the lowest state found from 59 collinear starts. The list's distances and energies, per Cu, are from rougher runs with fewer k-points, on the structure relaxed from parallel spins. With the two compared states relaxed and with the full k-points, this state lies 26 meV per Cu below parallel spins. The list leaves out further states, from −22 up.", "The electrons with a U may settle in several states, and this is the lowest that a search found in this cell."]}}